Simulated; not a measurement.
{"formula": "CrNi4Ru", "space_group": "C2/m", "property": "orbital make-up of the electronic states", "method": {"name": "r²SCAN, with Löwdin's projections of the states", "program": "our DFT code", "known_error": "In our tests on 61 crystals, our DFT code and VASP agreed within 0.05 eV on a centre and 1 point on a share nine times in ten, but another choice of orbitals often changes a share by 10 to 60% of itself, and typically moves a centre by 0.1 eV, or by 0.3 for an early metal's d and 0.7 for a metal's p."}, "notes": ["Our DFT code projects the states on free atoms' orbitals, made orthogonal by Löwdin's method, and our own script averages over energy, so counts and shares are approximate.", "A shell's centre is the mean energy of the middle 80% of its filled states, over all its element's atoms, and its marks are the means around their 10% and 90% points. Its count includes its share of the bonds, so a formally empty shell has one too.", "Energies are from the Fermi level, and states are counted down to −12 eV, or −17 for Cr 3d. A shell may have gaps between its marks, so its centre is a mean and needn't be a level. Weight in a distant band can pull a mark far out, and the centre too.", "Densities of states are of both spins, and are converged to about 5%, except beside narrow peaks and in dips. Those at the Fermi level are averaged over about 0.1 eV, so beside a steep edge they take in its tail.", "The rest of the states lies in shells that aren't named, such as most elements' outer s, or in no orbital, as between the atoms. Most metals' empty p shells aren't projected on, so their neighbours' counts and shares take in part of that weight.", "The remaining notes are on the crystal's structure and ground state.", "r²SCAN puts the magnetic metals Cr, Fe and Co too low in energy beside many of their compounds, so one that has been made can seem unstable, most of all where that element is among its competing phases.", "r²SCAN can give a metal moments that are too large, or that the real one lacks, and can choose the wrong order."], "structure": {"cell": {"a": 4.382, "b": 7.511, "c": 4.381, "beta": 109.7}, "sites": [["Cr", "2a", 0, 0, 0], ["Ni", "4g", 0, 0.3333, 0], ["Ni", "4h", 0, 0.1682, 0.5], ["Ru", "2d", 0, 0.5, 0.5]], "relaxed_in": "r²SCAN", "starting_structure": "a calculated one from the Alexandria database"}, "values": {"filled_shells": {"Cr 3d": {"electrons_per_atom": 5.1, "centre_eV": -2.49, "lower_mark_eV": -4.9, "upper_mark_eV": -0.5}, "Ni 3d": {"electrons_per_atom": 8.8, "centre_eV": -2.19, "lower_mark_eV": -4.2, "upper_mark_eV": -0.7}, "Ru 4d": {"electrons_per_atom": 7.4, "centre_eV": -3.46, "lower_mark_eV": -5.3, "upper_mark_eV": -0.8}}, "states_at_the_fermi_level_per_eV_per_atom": 1.11, "mean_states_per_eV_per_atom_in_ranges_from_the_fermi_level": {"−1.5 to 0 eV": 1.62, "−0.3 to 0 eV": 1.02, "0 to 0.3 eV": 1.28, "0 to 1.5 eV": 0.84}, "shares_at_the_fermi_level_percent": {"Ni 3d": 57, "Ru 4d": 21, "Cr 3d": 17, "the rest": 5}, "states_at_the_fermi_level_per_eV_per_atom_of_its_element": {"Cr 3d": 1.11, "Ni 3d": 0.96, "Ru 4d": 1.43}}, "ground_state": {"method": "r²SCAN", "program": "our DFT code", "energy_above_hull_meV_per_atom": 57, "magnetic_order": "antiferromagnetic"}, "notes_on_the_results": {"notes": ["Within 1.5 eV of the Fermi level the density of states, per eV and atom and averaged over about 0.1 eV, is highest (2.23) at −1.20 eV. Within 1.5 eV of the Fermi level it is lowest (0.52) at +1.40 eV."]}, "run_times": {"this_property": ["Our DFT code, r²SCAN single point with density of states (12 atoms, 432 k-points, 2,240-point k-mesh for the density of states, spin-polarised): 4.0 min on 16 vCPUs (AMD EPYC)."]}}